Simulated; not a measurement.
{"formula": "ZnSnN2", "space_group": "I-42d", "property": "orbital make-up of the electronic states", "method": {"name": "r²SCAN, with Löwdin's projections of the states", "program": "our DFT code", "known_error": "In our tests on 61 crystals, our DFT code and VASP agreed within 0.05 eV on a centre and 1 point on a share nine times in ten, but another choice of orbitals often changes a share by 10 to 60% of itself, and typically moves a centre by 0.1 eV, or by 0.3 for an early metal's d and 0.7 for a metal's p."}, "notes": ["Our DFT code projects the states on free atoms' orbitals, made orthogonal by Löwdin's method, and our own script averages over energy, so counts and shares are approximate.", "A shell's centre is the mean energy of the middle 80% of its filled states, over all its element's atoms, and its marks are the means around their 10% and 90% points. Its count includes its share of the bonds, so a formally empty shell has one too.", "What a shell has below the lowest energy that is counted, as in the 2s bands of N, O and F, is left out, so its count can be short.", "In our tests against measurement (in arXiv:1505.05245 and arXiv:2007.11150), r²SCAN put the d states of Zn and Cd 1.6 to 3.2 eV too high.", "Energies are from the valence-band top, and states are counted down to −12 eV, or −17 for Zn 3d and Sn 5s. A shell may have gaps between its marks, so its centre is a mean and needn't be a level. Weight in a distant band can pull a mark far out, and the centre too.", "The shares of the highest filled and the lowest empty state are means over any states that are degenerate with them. Those within 0.3 eV can differ, since a flatter band nearby can outweigh that state.", "These states are calculated without spin–orbit coupling, which would split Sn 5p."], "caution": "Some of these results are doubtful; see the notes after them.", "values": {"filled_shells": {"Zn 3d": {"electrons_per_atom": 10.0, "centre_eV": -5.35, "lower_mark_eV": -6.1, "upper_mark_eV": -3.5}, "Sn 5s": {"electrons_per_atom": 1.0, "centre_eV": -8.57, "lower_mark_eV": -15.6, "upper_mark_eV": -4.1}, "Sn 5p": {"electrons_per_atom": 1.2, "centre_eV": -3.82, "lower_mark_eV": -6.4, "upper_mark_eV": -1.8}, "N 2p": {"electrons_per_atom": 4.5, "centre_eV": -2.93, "lower_mark_eV": -6.3, "upper_mark_eV": -0.7}}, "shares_within_0.3_eV_of_the_valence_band_top_percent": {"N 2p": 85, "Zn 3d": 10, "Sn 5p": 1, "the rest": 4}, "shares_within_0.3_eV_of_the_conduction_band_bottom_percent": {"Sn 5s": 22, "N 2p": 20, "Zn 3d": 1, "the rest": 56}, "shares_of_the_highest_filled_state_percent": {"N 2p": 87, "Zn 3d": 10, "the rest": 4}, "shares_of_the_lowest_empty_state_percent": {"Sn 5s": 26, "N 2p": 7, "the rest": 67}}, "structure": {"cell": {"a": 4.746, "c": 9.574}, "sites": [["Zn", "4a", 0, 0, 0], ["Sn", "4b", 0, 0, 0.5], ["N", "8d", 0.2469, 0.25, 0.125]], "relaxed_in": "r²SCAN", "starting_structure": "a calculated one from the Open Quantum Materials Database"}, "ground_state": {"method": "r²SCAN", "program": "our DFT code", "energy_above_hull_meV_per_atom": 8, "magnetic_order": "none"}, "notes_on_the_results": {"notes": ["At the conduction-band bottom the band is so light that few k-points lie near it, so the shares within 0.3 eV of it may be off by 10 points.", "The rest of the states lies in shells that aren't named, such as most elements' outer s, or in no orbital, as between the atoms. At the conduction-band bottom it is so large that the named shells are a poor description. Most metals' empty p shells aren't projected on, so their neighbours' counts and shares take in part of that weight.", "The remaining notes are on the crystal's structure and ground state.", "The crystal lies 8 meV per atom above another structure of this formula, one from the Materials Project in space group Pna2_1.", "In r²SCAN, a gap as narrow as this crystal's is often half the real one, or less."]}, "run_times": {"this_property": ["Our DFT code, r²SCAN single point with density of states (8 atoms, 7×7×7 k-mesh, 13×13×13 k-mesh for the density of states): 19 s on 16 vCPUs (AMD EPYC)."]}}